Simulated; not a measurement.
{"formula": "Pd2PtCu5", "space_group": "I4/mmm", "property": "orbital make-up of the electronic states", "method": {"name": "r²SCAN, with Löwdin's projections of the states", "program": "our DFT code", "known_error": "In our tests on 61 crystals, our DFT code and VASP agreed within 0.05 eV on a centre and 1 point on a share nine times in ten, but another choice of orbitals often changes a share by 10 to 60% of itself, and typically moves a centre by 0.1 eV, or by 0.3 for an early metal's d and 0.7 for a metal's p."}, "notes": ["Our DFT code projects the states on free atoms' orbitals, made orthogonal by Löwdin's method, and our own script averages over energy, so counts and shares are approximate.", "A shell's centre is the mean energy of the middle 80% of its filled states, over all its element's atoms, and its marks are the means around their 10% and 90% points. Its count includes its share of the bonds, so a formally empty shell has one too.", "Energies are from the Fermi level, and states are counted down to −12 eV. A shell may have gaps between its marks, so its centre is a mean and needn't be a level. Weight in a distant band can pull a mark far out, and the centre too.", "Densities of states are of both spins, and are converged to about 5%, except beside narrow peaks and in dips. Those at the Fermi level are averaged over about 0.1 eV, so beside a steep edge they take in its tail.", "The rest of the states lies in shells that aren't named, such as most elements' outer s, or in no orbital, as between the atoms. Most metals' empty p shells aren't projected on, so their neighbours' counts and shares take in part of that weight.", "These states are calculated without spin–orbit coupling, which would split Pt 5d."], "values": {"filled_shells": {"Pd 4d": {"electrons_per_atom": 9.4, "centre_eV": -2.68, "lower_mark_eV": -4.8, "upper_mark_eV": -0.7}, "Pt 5d": {"electrons_per_atom": 9.3, "centre_eV": -3.09, "lower_mark_eV": -5.2, "upper_mark_eV": -0.7}, "Cu 3d": {"electrons_per_atom": 9.8, "centre_eV": -2.36, "lower_mark_eV": -4.1, "upper_mark_eV": -1.0}}, "states_at_the_fermi_level_per_eV_per_atom": 0.34, "mean_states_per_eV_per_atom_in_ranges_from_the_fermi_level": {"−1.5 to 0 eV": 1.7, "−0.3 to 0 eV": 0.48, "0 to 0.3 eV": 0.26, "0 to 1.5 eV": 0.25}, "shares_at_the_fermi_level_percent": {"Pd 4d": 30, "Cu 3d": 25, "Pt 5d": 9, "the rest": 36}, "states_at_the_fermi_level_per_eV_per_atom_of_its_element": {"Pd 4d": 0.41, "Pt 5d": 0.23, "Cu 3d": 0.14}}, "structure": {"cell": {"a": 3.823, "c": 14.113}, "sites": [["Pd", "4e", 0, 0, 0.2497], ["Pt", "2a", 0, 0, 0], ["Cu", "2b", 0, 0, 0.5], ["Cu", "8g", 0, 0.5, 0.1224]], "relaxed_in": "r²SCAN", "starting_structure": "a calculated one from the Alexandria database"}, "ground_state": {"method": "r²SCAN", "program": "our DFT code", "energy_above_hull_meV_per_atom": 10, "magnetic_order": "none"}, "notes_on_the_results": {"notes": ["Within 1.5 eV of the Fermi level the density of states, per eV and atom and averaged over about 0.1 eV, is highest (2.61) at −1.35 eV. Within 1.5 eV of the Fermi level it is lowest (0.23) at +1.45 eV."]}, "run_times": {"this_property": ["Our DFT code, r²SCAN single point with density of states (8 atoms, 10×10×10 k-mesh, 18×18×18 k-mesh for the density of states): 25 s on 16 vCPUs (AMD EPYC)."]}}